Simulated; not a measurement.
{"formula": "Cs2BaCo2O6", "space_group": "C2/m", "property": "effective masses", "method": {"name": "r²SCAN+U without spin–orbit coupling or phonons, as the bare bands' conductivity masses, averaged over each edge's carriers at 300 K", "program": "The DFT code and BoltzTraP2 26.3.1"}, "notes": ["A carrier's mass is the harmonic mean over directions.", "The distance to the next band is the least at one k-point, among the states within 0.1 eV of the edge.", "The moments are held in their order, which a real crystal may have lost at 300 K. Another order, even of nearly the same energy, can halve or double a heavy mass.", "Values are capped at 50 mₑ. A heavier mass is only rough, and the interpolation's noise can make it far too light.", "These masses can depend strongly on the U, and with the same U two codes differed by a quarter in one of our tests. Real carriers in such a crystal may hop as small polarons, which are left out.", "Coordinates of k are in the reciprocal axes of the conventional cell.", "The remaining notes are on the crystal's structure and ground state.", "In our tests on oxides, the gap in r²SCAN with a U missed measured ones by 0.5 eV on average, and was about as often too wide as too narrow.", "r²SCAN+U can choose the wrong magnetic order, or give one to a crystal that really has none."], "caution": "Some of these results are doubtful; see the notes after them.", "structure": {"cell": {"a": 11.218, "b": 6.24, "c": 7.764, "beta": 118.53}, "sites": [["Cs", "4i", 0.2112, 0, 0.6258], ["Ba", "2a", 0, 0, 0], ["Co", "4i", 0.4165, 0, 0.2536], ["O", "4i", 0.2639, 0, 0.2474], ["O", "8j", 0.0055, 0.2826, 0.258]], "relaxed_in": "r²SCAN+U (U = 2.3 eV on Co)", "starting_structure": "a calculated one from the Alexandria database"}, "values": {"electron_mass_mₑ": 7.7, "electron_masses_by_direction_mₑ": {"along b": 2.7, "along a": 44, "normal to the ab plane": "over 50"}, "electron_density_of_states_mass_mₑ": 16, "effective_density_of_conduction_states_at_300_K_per_cm3": 1.6e+21, "conduction_bottom_at": "near k = (0.02, 0.53, 0.03)", "distance_to_the_next_conduction_band_of_its_spin_eV": 0.96, "hole_mass_mₑ": 5.3, "hole_masses_by_direction_mₑ": {"along a": 2.1, "along b": 11, "normal to the ab plane": "over 50"}, "hole_density_of_states_mass_mₑ": 9.7, "effective_density_of_valence_states_at_300_K_per_cm3": 7.6e+20, "valence_top_at": "Γ", "distance_to_the_next_valence_band_of_its_spin_eV": 0.89}, "ground_state": {"method": "r²SCAN+U", "program": "dft", "energy_above_hull_meV_per_atom": 148, "magnetic_order": "antiferromagnetic"}, "notes_on_the_results": {"notes": ["Electrons, whose edge lies at a point near k = (0.02, 0.53, 0.03): 2.74 mₑ along b, 43.6 along a and 510 normal to the ab plane, with a harmonic mean of 7.70. Their density-of-states mass, with all bands and valleys, is 15.9 mₑ. At the edge's own wavevector, the next band of its spin lies 1.05 eV higher. Among the states within 0.1 eV of the edge, that vertical distance falls to about 0.96 eV.", "Holes, whose edge lies at Γ: 2.08 mₑ along a, 11.1 along b and 1500 normal to the ab plane, with a harmonic mean of 5.26. Their density-of-states mass, with all bands and valleys, is 9.73 mₑ. At the edge's own wavevector, the next band of its spin lies 0.94 eV lower. Among the states within 0.1 eV of the edge, that vertical distance falls to about 0.89 eV.", "HSE06 puts the conduction bottom at zone-boundary point k = (0.5, 0.5, 0), so the electrons' masses may differ from these.", "The gap of these bands, 0.97 eV, is well under HSE06's, 2.37, but HSE06 can overstate the gaps of such compounds, so either may be the nearer."], "on_the_method": {"known_error": "We have no test on magnets or on bands as narrow as its electrons' and holes', whose masses depend strongly on the functional and the U, and whose real carriers often hop as small polarons."}}, "run_times": {"this_property": ["r²SCAN+U single point with band energies, 5 runs (11 atoms, 180 k-points, spin-polarised): from 47 s (bands at 72 k-points) to 76 s (bands at 1 k-point) on 16 vCPUs, summing to 5.0 min.", "BoltzTraP2, band interpolation and Boltzmann transport (11 atoms, 4 bands, 328 irreducible k-points): 4 s on 4 vCPUs (Intel Xeon).", "Together these used 80 vCPU-minutes."]}}